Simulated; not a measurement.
{"formula": "Ba3Al2Si4", "space_group": "C2/m", "property": "orbital make-up of the electronic states", "method": {"name": "r²SCAN, with Löwdin's projections of the states", "program": "our DFT code", "known_error": "In our tests on 61 crystals, our DFT code and VASP agreed within 0.05 eV on a centre and 1 point on a share nine times in ten, but another choice of orbitals often changes a share by 10 to 60% of itself, and typically moves a centre by 0.1 eV, or by 0.3 for an early metal's d and 0.7 for a metal's p."}, "notes": ["Our DFT code projects the states on free atoms' orbitals, made orthogonal by Löwdin's method, and our own script averages over energy, so counts and shares are approximate.", "A shell's centre is the mean energy of the middle 80% of its filled states, over all its element's atoms, and its marks are the means around their 10% and 90% points. Its count includes its share of the bonds, so a formally empty shell has one too.", "Energies are from the Fermi level, and states are counted down to −17 eV. A shell may have gaps between its marks, so its centre is a mean and needn't be a level. Weight in a distant band can pull a mark far out, and the centre too.", "Densities of states are of both spins, and are converged to about 5%, except beside narrow peaks and in dips. Those at the Fermi level are averaged over about 0.1 eV, so beside a steep edge they take in its tail.", "The rest of the states lies in shells that aren't named, such as most elements' outer s, or in no orbital, as between the atoms. Most metals' empty p shells aren't projected on, so their neighbours' counts and shares take in part of that weight.", "The empty d shell of Ba is projected on for the shares, and not for the counts.", "The d shell of Ba is wide enough to take in part of the neighbours' states, so its weight at the Fermi level can be too high.", "These states are calculated without spin–orbit coupling, which would split Ba 5p."], "structure": {"cell": {"a": 13.132, "b": 4.252, "c": 8.909, "beta": 108.79}, "sites": [["Ba", "2a", 0, 0, 0], ["Ba", "4i", 0.4007, 0, 0.3215], ["Al", "4i", 0.294, 0, 0.6593], ["Si", "4i", 0.1243, 0, 0.3978], ["Si", "4i", 0.2777, 0, 0.9453]], "relaxed_in": "r²SCAN", "starting_structure": "a calculated one from the Open Quantum Materials Database"}, "values": {"filled_shells": {"Ba 5p": {"electrons_per_atom": 5.9, "centre_eV": -13.85, "lower_mark_eV": -14.4, "upper_mark_eV": -12.9}, "Al 3p": {"electrons_per_atom": 2.2, "centre_eV": -3.95, "lower_mark_eV": -9.4, "upper_mark_eV": -1.3}, "Si 3p": {"electrons_per_atom": 3.5, "centre_eV": -2.42, "lower_mark_eV": -6.2, "upper_mark_eV": -0.7}}, "states_at_the_fermi_level_per_eV_per_atom": 0.053, "mean_states_per_eV_per_atom_in_ranges_from_the_fermi_level": {"−1.5 to 0 eV": 0.45, "−0.3 to 0 eV": 0.16, "0 to 0.3 eV": 0.087, "0 to 1.5 eV": 0.37}, "shares_at_the_fermi_level_percent": {"Si 3p": 46, "Ba 5d": 38, "Al 3p": 4, "the rest": 12}, "states_at_the_fermi_level_per_eV_per_atom_of_its_element": {"Ba 5d": 0.06, "Al 3p": 0.009, "Si 3p": 0.056}}, "ground_state": {"method": "r²SCAN", "program": "our DFT code", "energy_above_hull_meV_per_atom": 18, "magnetic_order": "none"}, "notes_on_the_results": {"notes": ["Within 1.5 eV of the Fermi level the density of states, per eV and atom and averaged over about 0.1 eV, is highest (0.65) at +1.40 eV. Within 1.5 eV of the Fermi level it is lowest (0.047) at +0.05 eV.", "The remaining notes are on the crystal's structure and ground state.", "Another structure of this formula, one from Alexandria in space group C2/m too but with its atoms arranged differently, lies 5 meV per atom below the crystal."]}, "run_times": {"this_property": ["Our DFT code, r²SCAN single point with density of states, 2 runs (9 atoms, 405 k-points, 2,048-point k-mesh for the density of states): 32 to 40 s each on 16 vCPUs (AMD EPYC).", "Of these, the runs added for the analysis of the shells (methods run: r²SCAN) used 8.5 vCPU-minutes.", "Of these, the runs added for the analysis of the Fermi level (methods run: r²SCAN) used 11 vCPU-minutes.", "A calculation may also rest on runs that weren't added for it."]}}